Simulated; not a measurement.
{"stack_from_the_bottom_up": "Mo(110) | 6 atomic planes of TiN(001) | Mo(110)", "subject": "The electrical resistance and the adhesion of a thin crystalline layer between two conductors, as at the floor of a via in a chip's wiring.", "series": ["Conductors on both sides of 6 atomic planes of TiN(001) (what changes is the conductor, and with it the match of the lattices)", "Films of TiN(001) between two crystals of Mo(110) (what changes is the film's thickness)"], "method": {"structure": "Plane-wave PAW r²SCAN in our DFT code, at 0 K, with a smooth cutoff centred on 510 eV and no spin–orbit coupling. The slab has 128 atoms and 47 Å², with vacuum beyond it and a dipole correction. Its crystals share one plane lattice, at which each bulk was relaxed along the normal. Each lead's outer planes keep that bulk's spacing, and the upper ones move as one block. The rest was relaxed with 18 k-points in the plane and 0.2 eV of Gaussian smearing, without spin.", "search": "The learned potentials PET-MAD-XS and PET-MAD proposed forms, in 540 relaxations and short anneals. Those varied each crystal's translation and twin, and the number of each lead's atoms at its face (by whole formula units), which come from or go to its bulk. 2 of 2 independent searches ended within 0.01 J/m² of PET-MAD's lowest. r²SCAN relaxed 7 forms, and the lowest that kept both leads' crystals whole is given. The faces, their terminations and orientation, and the repeat were chosen, and not searched. The interfaces were kept sharp, so mixing and reaction weren't tried.", "resistance": "Landauer transmission at zero bias between two semi-infinite perfect crystals, from plane-wave PAW DFT in our DFT code, in r²SCAN, PBEsol and LAK (the meta-GGA of Lebeda, Aschebrock and Kümmel), all on one structure. The junction's potential comes from a slab of 198 atoms, with about 15 Å or more of each crystal, k-points that span 38 Å or more, a Gaussian smearing of 0.1 eV and no search for lower electronic states. Each crystal's potential comes from a bulk run of its own. The plane waves fade out smoothly around 510 eV in r²SCAN, 480 eV in PBEsol and 570 eV in LAK. The conductance per area, G, is averaged over the electrons' energies at 300 K, with the atoms at rest, and is summed over 112 inequivalent k-points in r²SCAN, on a fixed mesh of 22×10. With G₁ and G₂ the perfect crystals' ballistic conductances, the specific resistance is 1/G − (1/G₁ + 1/G₂)/2, a formula that takes the arriving electrons' directions to be randomised. 1 fΩ m² is 10⁻¹⁵ Ω m².", "adhesion": "The work of adhesion parts two materials. A bare lead is left with a perfect, pure face, for which any atoms come from or go to its bulk, and a film stays on its other side. The stack has the same layers from both ends, so only its upper side was parted. Each half keeps the stack's plane lattice, and was shaken and relaxed by r²SCAN, with no search for reconstructions. The energies are single points with 36 k-points and 0.15 eV of smearing, extrapolated to none, each with a search for lower electronic states, which tries other magnetic orders in r²SCAN only. PBEsol and RPBE use r²SCAN's structures, scaled evenly to their own mean volume of the two leads."}, "checks_and_errors": {"resistance": "This method missed its lab check. On sharp joins of 27 pairs of elemental metals, the main method differed from the resistances measured in cold, mostly sputtered multilayers by a factor of 1.8 on average, with 16 too high, and several off by over threefold. A magnet counted by a quarter of the sum of its two spins' resistances. Without the 4 pairs that mix most in those samples the mean factor was 1.6. Where two pairs' measurements differ by over 75%, it ordered them rightly 83% of the time. Through a layer of h-BN it was many orders of magnitude under the one measurement, whose transferred sheet may not have been in clean contact. We found no usable measurement for a conducting liner, a residue or a compound's join. As a second code, SIESTA with TBtrans repeated 88 of our smaller junctions in PBEsol, on the same structures and by the same formula. Of those, 53 had a liner or residue, and 81 were drawn at random. It gave no result on 2 more. It hadn't finished 2 more. Our DFT code's whole resistance differed from SIESTA's by a median 1.9%, and by at most 17%.", "adhesion": "Works of adhesion missed our lab check, on 12 similar pairs, nearly all with Cu. Clean cells at 0 K differed from the measurements, most of which were made hot, by 99% of their size on average (10 too high).", "our_tests_of_these_stacks": "In 12 stacks, longer leads with refined k-points moved the resistance by under 4%, but by 9% through graphene. In eight, denser k-points moved the work by under 1%. Relaxing 4 Å more of each lead moved the work by up to 3%, and the resistance by up to 4% in six joins and by 5, 9 and 21% through three crystalline films. In 11 such stacks drawn at random, a search of twice the effort from another seed found a form over 0.01 J/m² lower once, by 0.08 J/m². The match matters more: Mo(001) | TiN(001) | Mo(001) had about three times the resistance and twice the adhesion with Mo[100] along TiN[110], atom for atom, as with their cube axes aligned, at 8:9 cells.", "limits": "The film has no vacancies or grain boundaries, and its atoms are at rest, so it lacks a real film's own resistivity, and its resistance needn't rise with its thickness. A real liner is often amorphous, off its formula or oxidised. A small repeat has no widely spaced misfit dislocations, and fixes the crystals' orientation and strain."}, "layers_in_r²SCAN": {"lower Mo": {"crystal": "bcc", "surface_cells": 7, "principal_strains_in_the_plane_percent": [-2.0, -2.5], "strain_along_the_normal_percent": 2.1}, "TiN": {"crystal": "rock salt", "surface_cells": 5, "principal_strains_in_the_plane_percent": [2.6, 2.1], "height_from_its_lowest_atom_to_its_highest_A": 11.14, "mean_and_largest_distance_of_an_atom_from_its_crystal's_site_A": [0.09, 0.33], "least_angle_between_its_closest_rows_of_metal_atoms_and_those_of_the_crystal_below_deg": 9}, "upper Mo": {"crystal": "bcc", "surface_cells": 7, "principal_strains_in_the_plane_percent": [-2.0, -2.5], "strain_along_the_normal_percent": 2.1, "least_angle_between_its_closest_rows_of_metal_atoms_and_those_of_the_crystal_below_deg": 9}, "atoms_added_to_the_lower_and_the_upper_lead's_perfect_face": [-1, -1]}, "resistance": {"by_method": {"r²SCAN": {"specific_resistance_fOhm_m2": 1.48, "conductance_per_fOhm_m2": 0.4335, "perfect_crystal's_ballistic_conductance_per_fOhm_m2": 1.21, "percent_of_channels_reflected": 64.3, "change_in_the_resistance_on_every_other_k_point_percent": -0.8}, "PBEsol": {"specific_resistance_fOhm_m2": 1.45, "conductance_per_fOhm_m2": 0.4445, "perfect_crystal's_ballistic_conductance_per_fOhm_m2": 1.25, "percent_of_channels_reflected": 64.4, "change_in_the_resistance_on_every_other_k_point_percent": -1.8}, "LAK": {"specific_resistance_fOhm_m2": 1.54, "conductance_per_fOhm_m2": 0.4173, "perfect_crystal's_ballistic_conductance_per_fOhm_m2": 1.17, "percent_of_channels_reflected": 64.4, "change_in_the_resistance_on_every_other_k_point_percent": 0.0}}, "range_across_methods_as_percent_of_their_mean": 6.4, "what_it_adds_to_a_via_of_10_by_10_nm_in_r²SCAN_ohm": 14.8}, "adhesion": {"TiN | upper Mo": {"work_of_adhesion_J_m2": {"r²SCAN": 2.65, "PBEsol": 2.89, "RPBE": 2.05}, "work_functions_of_the_parted_faces_in_r²SCAN_eV": {"lower half": 2.82, "upper half": 4.71}}}, "other_low_forms": [{"r²SCAN_energy_over_the_given_form_J_m2": 0.034, "atoms_added_to_the_lower_and_the_upper_lead's_perfect_face": [-1, -2], "r²SCAN_specific_resistance_fOhm_m2": 1.7}], "with_copper_for_comparison": {"Cu(111) | 6 atomic planes of TiN(001) | Cu(111)": {"specific_resistance_fOhm_m2": {"r²SCAN": 2.37, "PBEsol": 2.34, "LAK": 2.36}, "work_of_adhesion_J_m2": {"r²SCAN": 1.31, "PBEsol": 1.42, "RPBE": 0.71}}}, "bonds_and_charges_in_r²SCAN": {"lower Mo | TiN": {"spacing_of_the_two_first_layers_A": 2.13, "their_ranges_of_heights_A": [0.3, 0.47], "pairs_of_the_two_materials": {"Mo-N": {"shortest_A": 2.12, "within_2.59_A": {"per_nm2": 12.8, "mean_A": 2.21}}, "Mo-Ti": {"shortest_A": 2.55, "within_3.48_A": {"per_nm2": 46.9, "mean_A": 3.03}}}, "atoms_at_the_interface": {"lower Mo": {"Mo": {"atoms": 6, "mean_bader_charge_e": 0.08}}, "TiN": {"Ti": {"atoms": 5, "mean_bader_charge_e": 1.69}, "N": {"atoms": 5, "mean_bader_charge_e": -1.78}}}}, "TiN | upper Mo": {"spacing_of_the_two_first_layers_A": 2.13, "their_ranges_of_heights_A": [0.47, 0.3], "pairs_of_the_two_materials": {"N-Mo": {"shortest_A": 2.12, "within_2.59_A": {"per_nm2": 12.8, "mean_A": 2.21}}, "Ti-Mo": {"shortest_A": 2.55, "within_3.48_A": {"per_nm2": 46.9, "mean_A": 3.03}}}, "atoms_at_the_interface": {"TiN": {"Ti": {"atoms": 5, "mean_bader_charge_e": 1.69}, "N": {"atoms": 5, "mean_bader_charge_e": -1.78}}, "upper Mo": {"Mo": {"atoms": 6, "mean_bader_charge_e": 0.08}}}}, "the leads' deeper relaxed planes": {"lower Mo": {"Mo": {"atoms": 14, "mean_bader_charge_e": 0.01}}, "upper Mo": {"Mo": {"atoms": 14, "mean_bader_charge_e": 0.01}}}, "net_bader_charge_e_per_nm2": {"lower Mo": 1.0, "TiN": -2.0, "upper Mo": 1.0}}, "structure": {"about": "The relaxed slab. Its first 14 atoms and its next 14 are perfect crystal, which the lower and the upper lead continue.", "cell_A": [[4.344, 0.0, 0.0], [-2.172, 10.8041, 0.0], [0.0, 0.0, 47.0]], "atoms_A": [["Mo", 2.172, 4.63, 8.774], ["Mo", 0.0, 3.087, 8.774], ["Mo", 2.172, 1.543, 8.774], ["Mo", 0.0, 0.0, 8.774], ["Mo", 0.0, 9.261, 8.774], ["Mo", 2.172, 7.717, 8.774], ["Mo", 0.0, 6.174, 8.774], ["Mo", 2.172, 3.087, 6.5], ["Mo", 0.0, 1.543, 6.5], ["Mo", 2.172, 0.0, 6.5], ["Mo", 2.172, 9.261, 6.5], ["Mo", 0.0, 7.717, 6.5], ["Mo", 2.172, 6.174, 6.5], ["Mo", 0.0, 4.63, 6.5], ["Mo", 0.0, 0.304, 37.117], ["Mo", 0.0, 9.564, 37.117], ["Mo", 2.172, 8.021, 37.117], ["Mo", 0.0, 6.477, 37.117], ["Mo", 2.172, 4.934, 37.117], ["Mo", 0.0, 3.39, 37.117], ["Mo", 2.172, 1.847, 37.117], ["Mo", 0.0, 1.847, 39.392], ["Mo", 2.172, 0.304, 39.392], ["Mo", 2.172, 9.564, 39.392], ["Mo", 0.0, 8.021, 39.392], ["Mo", 2.172, 6.477, 39.392], ["Mo", 0.0, 4.934, 39.392], ["Mo", 2.172, 3.39, 39.392], ["Mo", 2.172, 9.557, 15.626], ["Mo", -0.001, 7.784, 15.698], ["Mo", 2.173, 6.11, 15.696], ["Mo", 0.0, 4.335, 15.62], ["Mo", 2.172, 2.811, 15.397], ["Mo", 2.172, 0.273, 15.402], ["Mo", 2.171, 7.728, 13.398], ["Mo", 0.001, 6.163, 13.399], ["Mo", 2.171, 4.637, 13.327], ["Mo", -0.001, 3.085, 13.276], ["Mo", 2.172, 1.543, 13.17], ["Mo", 0.001, 0.002, 13.276], ["Mo", 0.001, 9.254, 13.329], ["Mo", 2.172, 6.184, 11.085], ["Mo", 0.0, 4.639, 11.065], ["Mo", 2.172, 3.104, 11.007], ["Mo", 0.0, 1.543, 11.003], ["Mo", 0.0, 10.787, 11.007], ["Mo", 2.172, 9.252, 11.066], ["Mo", 0.0, 7.708, 11.085], ["Ti", 0.0, 5.914, 17.84], ["Ti", 2.173, 3.829, 17.736], ["Ti", 0.0, 1.537, 17.467], ["Ti", -0.001, 10.06, 17.742], ["Ti", 2.172, 7.979, 17.85], ["N", 0.001, 3.79, 17.703], ["N", 2.172, 1.54, 17.377], ["N", 2.172, 10.099, 17.71], ["N", 0.0, 7.985, 17.817], ["N", 2.172, 5.907, 17.81], ["Ti", 0.001, 3.663, 19.767], ["Ti", 2.172, 1.542, 19.68], ["Ti", 2.171, 10.225, 19.776], ["Ti", 0.0, 8.033, 19.892], ["Ti", 2.172, 5.853, 19.877], ["N", 0.0, 1.54, 19.655], ["N", 0.0, 10.2, 19.789], ["N", 2.172, 8.028, 19.88], ["N", 0.0, 5.863, 19.868], ["N", 2.172, 3.688, 19.78], ["Ti", 0.0, 1.537, 21.88], ["Ti", 0.0, 10.205, 21.907], ["Ti", 2.172, 8.041, 21.951], ["Ti", 0.0, 5.86, 21.948], ["Ti", 2.172, 3.67, 21.887], ["N", 2.172, 10.193, 21.882], ["N", 0.0, 8.032, 21.953], ["N", 2.172, 5.862, 21.936], ["N", 0.0, 3.691, 21.857], ["N", 2.172, 1.537, 21.823], ["Ti", 2.172, 10.164, 23.985], ["Ti", 0.0, 8.027, 24.012], ["Ti", 2.172, 5.894, 24.004], ["Ti", 0.0, 3.704, 23.943], ["Ti", 2.172, 1.524, 23.941], ["N", 2.172, 8.028, 24.069], ["N", 0.0, 5.873, 24.035], ["N", 2.172, 3.702, 23.956], ["N", 0.0, 1.532, 23.939], ["N", 0.0, 10.176, 24.01], ["Ti", 2.172, 8.023, 26.211], ["Ti", -0.001, 5.901, 26.124], ["Ti", 2.172, 3.711, 26.015], ["Ti", 0.0, 1.531, 26.0], ["Ti", 0.001, 10.143, 26.116], ["N", 2.172, 5.876, 26.112], ["N", 0.0, 3.702, 26.023], ["N", 2.172, 1.537, 26.012], ["N", 2.172, 10.169, 26.102], ["N", 0.0, 8.024, 26.237], ["Ti", 2.171, 5.736, 28.155], ["Ti", 0.0, 3.65, 28.052], ["Ti", 2.172, 1.585, 28.042], ["Ti", 2.173, 10.308, 28.15], ["Ti", 0.0, 8.026, 28.424], ["N", 2.172, 3.658, 28.082], ["N", 0.0, 1.58, 28.074], ["N", 0.001, 10.269, 28.182], ["N", 2.172, 8.025, 28.514], ["N", -0.001, 5.774, 28.189], ["Mo", 2.172, 6.754, 30.495], ["Mo", 0.0, 5.23, 30.271], ["Mo", 2.171, 3.454, 30.195], ["Mo", 0.001, 1.78, 30.194], ["Mo", 2.172, 0.007, 30.266], ["Mo", 2.173, 9.291, 30.49], ["Mo", 2.172, 8.021, 32.721], ["Mo", 0.001, 6.479, 32.616], ["Mo", 2.173, 4.927, 32.564], ["Mo", -0.001, 3.401, 32.493], ["Mo", 2.173, 1.836, 32.494], ["Mo", -0.001, 0.311, 32.562], ["Mo", -0.001, 9.562, 32.616], ["Mo", 2.172, 9.581, 34.884], ["Mo", 0.0, 8.021, 34.889], ["Mo", 2.172, 6.461, 34.885], ["Mo", 0.0, 4.925, 34.827], ["Mo", 2.172, 3.381, 34.806], ["Mo", 0.001, 1.856, 34.807], ["Mo", 2.172, 0.312, 34.826]]}, "run_times": ["r²SCAN relaxation of a bulk crystal, in our DFT code, 2 runs (1 to 2 atoms): 5 to 6 s each on 8 vCPUs (AMD EPYC).", "r²SCAN relaxation of the bulk crystals on their common plane lattice, in our DFT code (2 atoms): 32 s on 16 vCPUs (AMD EPYC).", "search for the stack's forms with the learned potentials PET-MAD-XS and PET-MAD, 2 runs (128 atoms): 954 to 1,036 s each on 16 vCPUs (AMD EPYC).", "r²SCAN relaxation of the stack, in our DFT code, 7 runs (127 to 130 atoms): 36 to 47 s each on one H200.", "r²SCAN single point of a strained bulk crystal, in our DFT code (1 atoms): 26 s on 16 vCPUs (AMD EPYC).", "r²SCAN single point, in our DFT code, 3 runs (94 to 128 atoms): 61 to 92 s each on one H200.", "r²SCAN relaxation of one of the parted halves, in our DFT code (94 atoms): 17 s on one H200.", "PBEsol relaxation of a bulk crystal, in our DFT code (1 atoms): 5 s on 8 vCPUs (AMD EPYC).", "PBEsol single point, in our DFT code, 2 runs (94 to 128 atoms): 35 to 46 s each on one H200.", "RPBE relaxation of a bulk crystal, in our DFT code (1 atoms): 5 s on 8 vCPUs (AMD EPYC).", "RPBE single point, in our DFT code, 2 runs (94 to 128 atoms): 33 to 48 s each on one H200.", "r²SCAN relaxation of one of the parted halves, in our DFT code (35 atoms): 83 s on 16 vCPUs (AMD EPYC).", "r²SCAN single point, in our DFT code (35 atoms): 881 s on 16 vCPUs (AMD EPYC).", "PBEsol single point, in our DFT code (35 atoms): 406 s on 16 vCPUs (AMD EPYC).", "RPBE single point, in our DFT code (35 atoms): 345 s on 16 vCPUs (AMD EPYC).", "PBEsol single point of a strained bulk crystal, in our DFT code (1 atoms): 15 s on 16 vCPUs (AMD EPYC).", "RPBE single point of a strained bulk crystal, in our DFT code (1 atoms): 14 s on 16 vCPUs (AMD EPYC).", "r²SCAN transmission in our DFT code, 2 runs (197 to 198 atoms): 84 to 92 s each on one H200.", "PBEsol transmission in our DFT code (198 atoms): 90 s on one H200.", "LAK transmission in our DFT code (198 atoms): 95 s on one H200."]}